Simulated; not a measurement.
{"formula": "BiCu3O2(SeO3)2I", "space_group": "Pmmn", "property": "band gap and magnetic moments under pressure", "method": {"name": "r²SCAN+rVV10, from cells of slightly less and more volume with the shape and atoms relaxed, at 0 K", "program": "dft", "known_error": "In our tests of r²SCAN on nine mostly stiff crystals without moments, the gap's dE/d ln V was on average 1.0 eV from the measured one and its dE/dP 7 meV per GPa, though a soft crystal's error per GPa can be many times that, and those tests say nothing of a magnet's slopes."}, "notes": ["Its molecules, chains or layers are only weakly bound to one another, so the modulus, and any slope per GPa, is rough.", "The slopes leave out spin–orbit coupling, which can change them.", "The remaining notes are on the crystal's structure and ground state.", "Without a U, the gap in r²SCAN+rVV10 of a compound with moments on an open d shell can be several times too narrow.", "r²SCAN+rVV10 can choose the wrong magnetic order, or give one to a crystal that really has none."], "caution": "Some of these results are doubtful; see the notes after them.", "structure": {"origin_choice": 2, "cell": {"a": 6.362, "b": 9.709, "c": 7.303}, "sites": [["Bi", "2a", 0.25, 0.25, 0.2436], ["Cu", "2a", 0.25, 0.25, 0.7948], ["Cu", "4c", 0, 0, 0], ["Se", "4e", 0.25, 0.5554, 0.6119], ["I", "2b", 0.25, 0.75, 0.166], ["O", "4e", 0.25, 0.1138, 0.9918], ["O", "4e", 0.25, 0.1176, 0.5915], ["O", "8g", 0.0404, 0.5833, 0.7558]], "relaxed_in": "r²SCAN+rVV10", "starting_structure": "a calculated one from the Materials Project"}, "values": {"gap_slope_with_pressure_meV_per_GPa": null, "gap_slope_with_log_volume_eV": null, "least_direct_gap_slope_with_log_volume_eV": -0.22, "log_moment_slope_with_log_volume": 0.07, "hydrostatic_bulk_modulus_GPa": 60.8}, "ground_state": {"method": "r²SCAN+rVV10", "program": "dft", "energy_above_hull_meV_per_atom": 0, "band_gap_eV": 0.6, "band_gap_with_spin_orbit_eV": 0.52, "magnetic_order": "ferromagnetic", "kind_of_order_is_decided_in_this_method": false}, "notes_on_the_results": {"notes": ["With 2% less and more volume (steps of 0.02 in ln V), and the shape and atoms relaxed, in the same magnetic order, the pressure changes by +1.35 and −1.08 GPa, which is a bulk modulus of 60.8 GPa. Each 1% of volume changes a by 0.28%, b by 0.17% and c by 0.56%.", "The r²SCAN+rVV10 gap changes by −9 meV when squeezed and by −4 meV when stretched. Those make no single slope, as the top of the valence bands moves to another k-point when stretched. The squeezed side alone gives a dE/d ln V of 0.47 eV and the stretched side −0.21, and neither counts as a result.", "The least direct gap changes by +4 meV when squeezed and by −4 meV when stretched, so its dE/d ln V is −0.22 eV and its dE/dP is 3.6 meV per GPa.", "The integral of the spin density's size, which is 0.21 μB per atom, changes by −0.16% when squeezed and by +0.14% when stretched, so d ln m/d ln V is 0.07. The net moment doesn't change.", "A slope of under 1 eV in the volume is within the method's error, so even its sign is unsure.", "The remaining notes are on the crystal's structure and ground state.", "The magnetic order is undecided, since the lowest states are too close to rank with confidence.", "The gap depends on the order: in r²SCAN+rVV10 and on the same k-points, another state, with opposed spins and no net moment, has a gap that is 0.09 eV wider.", "The ground state's band edges weren't searched for again with spin–orbit coupling, so its gap with that may be too wide."]}, "run_times": {"this_property": ["r²SCAN+rVV10 relaxation in a fixed cell, 8 runs (30 atoms, 90 k-points, spin-polarised): from 37 s (3 steps) to 2.3 min (6 steps) on 16 vCPUs, summing to 10 min.", "r²SCAN+rVV10 single point with band energies, 3 runs (30 atoms, 90 k-points, spin-polarised): from 39 s (bands at 55 k-points) to 93 s (bands at 53 k-points) on 16 vCPUs, summing to 3.2 min.", "Together these used 3.5 vCPU-hours."]}}